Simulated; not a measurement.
{"formula": "AmOI", "space_group": "P4/nmm", "property": "a calculation that gave no result", "of": {"calculation": "the phonons' Boltzmann equation", "settings": {"functional": "r2SCAN", "temperature": 300, "grain": 100}}, "method": {"name": "the phonons' Boltzmann equation, for the crystal as relaxed in r²SCAN+rVV10", "program": "dft"}, "notes": ["The remaining notes are on the crystal's structure and ground state.", "Nearly all the compounds of Am from which the hull is built are copies of like elements' compounds, so a missing competing phase is likelier than usual.", "A partly filled 5f shell has several states in r²SCAN, and a calculation can end in one that is up to 0.1 eV per atom above the lowest, with another gap and another ranking of the magnetic orders. In our tests against measurement, r²SCAN bound trivalent americium too weakly, by about 0.8 eV for each Am atom, and tetravalent by 0.4. So it can make americium divalent where it really isn't.", "The ground state's moments on americium are the spins alone, without the orbital moments that spin–orbit coupling brings. In trivalent americium, the usual kind, the orbital moment cancels the spin, so americium may really have no moment.", "r²SCAN+rVV10 can give a metal moments that are too large, or that the real one lacks, and can choose the wrong order."], "caution": "The crystal's structure or ground state is in some doubt; see the notes after the results.", "structure": {"origin_choice": 2, "cell": {"a": 3.998, "c": 9.257}, "sites": [["Am", "2c", 0.25, 0.25, 0.1282], ["O", "2a", 0.75, 0.25, 0], ["I", "2c", 0.25, 0.25, 0.6696]], "relaxed_in": "r²SCAN+rVV10", "starting_structure": "a guess, made by putting other elements into another crystal's structure, with its cell estimated from like compounds, by learned potentials and a fit to DFT's volumes"}, "ground_state": {"method": "r²SCAN+rVV10", "program": "dft", "energy_above_hull_meV_per_atom": 0, "magnetic_order": "ferromagnetic", "kind_of_order_is_decided_in_this_method": false}, "notes_on_the_results": {"notes": ["The conductivity isn't settled, since in 6 of the 54 pairs of displaced supercells the electrons settled with other magnetic moments than the crystal's at rest. The supercells have other k-points and another smearing than the ground state, which can change a metal's moments too.", "The remaining notes are on the crystal's structure and ground state.", "The magnetic order is undecided, since the lowest states are too close to rank with confidence.", "r²SCAN puts the filled 5f levels of americium too high and the empty ones too low, which can close a gap, and then makes its magnetic order unreliable. Such salts are usually insulators, so the real crystal may well have a gap.", "Spin–orbit coupling takes the ground state's density of states at the Fermi level from 0.30 to 0.98 per eV per atom. So large a change may come from a sharp peak, and is then unreliable."]}, "run_times": {"this_calculation": ["Drawing of randomly displaced supercells: 1 s on 4 vCPUs (Intel Xeon).", "r²SCAN+rVV10 single point, 103 runs (spin-polarised): from 2.5 min (18 atoms, 36 k-points) to 78 min (24 atoms, 45 k-points) on 16 vCPUs, summing to 26 h.", "r²SCAN+rVV10 single point, 9 runs (30 atoms, spin-polarised): from 10 min (24 k-points) to 46 min (36 k-points) on 32 vCPUs (Intel Xeon), summing to 3.2 h.", "r²SCAN+rVV10 single point, with its SCF unconverged, 5 runs (spin-polarised): from 12 min to 18 min (both of those: 30 atoms, 36 k-points) on 16 vCPUs (Intel Xeon), summing to 76 min.", "Together these used 537 vCPU-hours."]}}